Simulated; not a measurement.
{"formula": "BaSiP2", "space_group": "I-42d", "property": "band gap", "method": {"name": "HSE06, without phonons or spin–orbit coupling, but for the values that name the coupling", "program": "dft", "known_error": "In our tests on 150 semiconductors to which it gave 1 to 4 eV, HSE06 missed the measured gap by 0.3 eV on average, and was up to about 1 eV too narrow in ionic ones."}, "values": {"band_gap_eV": 1.41, "gap_type": "direct", "valence_top_at": "Γ", "conduction_bottom_at": "Γ", "least_direct_gap_eV": 1.41, "band_gap_with_spin_orbit_eV": 1.41}, "structure": {"cell": {"a": 7.07, "c": 7.798}, "sites": [["Ba", "4a", 0, 0, 0], ["Si", "4b", 0, 0, 0.5], ["P", "8d", 0.355, 0.25, 0.125]], "relaxed_in": "r²SCAN+rVV10", "starting_structure": "a calculated one from the Alexandria database"}, "ground_state": {"method": "r²SCAN+rVV10", "program": "dft", "energy_above_hull_meV_per_atom": 38, "band_gap_eV": 0.99, "magnetic_order": "none"}, "notes_on_the_results": {"notes": ["Spin–orbit coupling doesn't change the gap in r²SCAN on this structure, and so is taken not to change HSE06's.", "The remaining notes are on the crystal's structure and ground state.", "The crystal lies 38 meV per atom above another structure of this formula, one from Alexandria in space group C2/c."]}, "run_times": {"this_property": ["HSE06 single point with band energies (8 atoms, 5×5×5 k-mesh, bands at 2 k-points): 17 s on 16 vCPUs (AMD EPYC).", "r²SCAN single point, 2 runs (8 atoms): 7 s (75 k-points) and 9 s (192 k-points) on 4 vCPUs (AMD EPYC).", "r²SCAN single point with band energies, 2 runs (8 atoms, 75 k-points): 6 s (bands at 3 k-points) and 13 s (bands at 59 k-points) on 4 vCPUs (AMD EPYC).", "r²SCAN+SOC single point with band energies (8 atoms, 75 k-points, with a search for the band edges over many further k-points): 15 s on 16 vCPUs (AMD EPYC).", "Together these used 11 vCPU-minutes.", "Of these, the runs added for a study of the band edges with spin–orbit coupling (methods run: r²SCAN, r²SCAN+SOC) used 6.3 vCPU-minutes.", "A calculation may also rest on runs that weren't added for it."]}}